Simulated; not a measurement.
{"fragment": "Ta(N(CH3)2)", "formula": "TaC2H6N", "covered_by": "Al*, 24 in the cell, or 17.2 a nm²", "face": "Al₃Ta(110)", "about": "Part of a network of reactions for the thermal atomic layer deposition of Al3Ta on itself. The slab was cut from the crystal at rev-vdW-DF2's lattice (a = 3.846, c = 8.550 Å), and is 8.1 Å thick, with its lowest 57% of atoms held and Al outermost. In rev-vdW-DF2 it had the lowest surface energy of 23 endings of 9 low-index faces that aren't polar, each in its smallest cell, at chemical potentials midway between those of the film's equilibria with its two neighbouring solids. In rev-vdW-DF2's tests of this slab with Cl, CO and an adatom, a finer k-mesh than the energies' moved an energy of adsorption by up to 0.01 eV (0.7%), a wider cell (where the site was the same) by 0.01 eV (0.6%), and more held layers by 0.04 eV (2.3%), where the percentages are of those energies' mean size.", "method": "Plane-wave PAW DFT in our DFT code. rev-vdW-DF2 made the structures and vibrations, from starts that learned potentials proposed, and r²SCAN+rVV10, optB88-vdW and RPBE are single points on those structures. optB88-vdW is close kin to rev-vdW-DF2, so their agreement shows little. RPBE has no dispersion, so it binds large fragments too weakly, to the slab and to each other. A star marks what is adsorbed. Energies are electronic, with no zero-point energy unless they say so. PET-MAD ran with D3 dispersion. The slab is Al66Ta18, with its lowest 48 atoms held, in a cell of 1.40 nm² by 30 Å, with a dipole correction. Its k-mesh is 2×2 shifted for structures and 3×3 for energies, which are extrapolated from a Gaussian smearing of 0.2 eV. Each energy had a search for lower electronic states. rev-vdW-DF2's also tested for a magnet, and the other methods have spin only where it found one. In a bond or a structure the slab's atoms are marked (s) and the layer's (l), and z is from the slab's highest atom under the layer alone. Atoms count as bonded within 1.22 times the sum of their covalent radii plus 0.1 Å, and hollows of different stacking aren't told apart. Wavenumbers are with the slab held still, so by the reduced mass the stretch of a bond to one of its atoms is too low, by up to about half where that atom is much the lighter. The layer is held still too, so the stretch of a heavy atom's bond to one of its light atoms can be several times too low. The layer serves as the surface. Its atoms stay near their places in the lowest arrangement found in which all touch the slab, and none of the slab's moves by over about 1.8 Å. Each energy is taken against that layer alone. Whatever the equation names is added to the whole layer. Whether such a layer would form, or last at a process's temperature, isn't tested here.", "the_layer_alone_in_rev-vdW-DF2": {"copies_by_their_bonds": {"Al to 1 Al": 12, "Al to 5 Al": 6, "Al to 4 Al and 1 Ta": 6}, "contacts_of_bonding_length_between_copies": {"Al–Al": 72}}, "known_errors": ["Against 9 binding energies of H, O and small molecules on Ru, Rh and Ir, derived from measurements, the mean absolute error was 0.33 eV (29% of the mean size) in rev-vdW-DF2, 0.49 (43%) in r²SCAN+rVV10, 0.33 (29%) in optB88-vdW and 0.29 (25%) in RPBE. In rev-vdW-DF2, all of them were too strong. RPBE's error is mostly that of NH₃ and two alkanes, which it binds too weakly or not at all. In rev-vdW-DF2, 7 differences between them of over 0.2 eV (0.61 on average) were 25% off, and 100% had the right sign. So rev-vdW-DF2 missed our pass mark (0.2 eV and 25%, with differences under 50% off and 85% right in sign). Trends between faces are barely tested. No measured case had a halogen, a precursor or a large ligand, or was on Mo or a compound.", "In all 26 whole reactions that were checked against tabulated enthalpies (of metal halides, carbonyls and RuO₄), all four methods put the way from the gaseous precursor to the film too far uphill, by a mean 1.6 to 1.9 eV a molecule (47% to 57% of the mean size). Their spread doesn't show this error, and how it's shared among the steps is unknown.", "That check is of clean faces. Among spectators only two values were checked, water's binding among O on Ru and CO's barrier to burning among O on Rh (with 0.44 of a layer, against the measured 0.5), and the mean absolute error was 0.18 eV (20% of the mean size) in rev-vdW-DF2, 0.33 (37%) in r²SCAN+rVV10, 0.18 (21%) in optB88-vdW and 0.27 (30%) in RPBE. These are too few for a pass.", "A lower arrangement may exist. A fragment that is no step's reactant has seldom had such a start.", "Of 161 random states and tops on covered faces, a search twice as long from another seed found one lower by over 0.1 eV for 29 (18%), by 1.12 eV at most, and only a higher one for 25. It found one for 1 of the 2 that had none.", "In 14 random cases with no spin in the narrower cells, VASP's r²SCAN+rVV10 gave the saddles' heights over their two ends within 0.008 eV of this program's on average (1.0% of their mean size), and 0.04 eV at worst."], "search": "The learned potential PET-MAD relaxed 112 starts, and then 64 changes to the lowest. Another learned potential relaxed the lowest again, with more starts. DFT relaxed 5 of the proposed structures.", "reaction": "Ta(solid) + 2 CH4(g) + NH3(g) → Ta(N(CH3)2)* + 2.5 H2(g)", "its_energy_eV": {"covered": {"rev-vdW-DF2": 2.15, "r²SCAN+rVV10": 2.42, "optB88-vdW": 1.91, "RPBE": 2.79, "range": "0.88 eV, 38% of their mean size (0.51 eV without RPBE)", "signs": "agree"}, "clean": {"rev-vdW-DF2": 2.46, "r²SCAN+rVV10": 2.65, "optB88-vdW": 2.32, "RPBE": 2.93}}, "rise_from_the_clean_face_eV": {"rev-vdW-DF2": -0.31, "r²SCAN+rVV10": -0.23, "optB88-vdW": -0.41, "RPBE": -0.13, "range": "0.28 eV, 104% of their mean size (0.18 eV without RPBE)", "signs": "agree"}, "in_rev-vdW-DF2": {"bonded": "Ta to 6 Al", "bonded_on_the_clean_face": "Ta to 5 Al", "bonds_to_the_slab_Å": {"Ta1–Al(l)": [2.71, 2.71, 2.72, 2.72, 2.77, 2.78]}, "own_bonds_Å": {"Ta1–N6": 1.98, "C2–N6": 1.46, "N6–C7": 1.45}, "bader_charge_e": -0.36, "bader_charges_e": {"Ta1": 0.09, "C2": 0.32, "N6": -1.14, "C7": 0.34}, "work_function_eV": {"the_layer_alone": 4.35, "with_it": 3.9}, "wavenumbers_cm-1": "33 39 51 97 111 113 135 204 248 284 317 531 925 1034 1054 1109 1131 1236 1384 1406 1411 1429 1432 1453 2880 2883 2922 2932 2965 3015", "structure_Å": "Ta1 0.00 0.00 3.97; C2 0.60 -0.08 6.86; H3 0.52 -0.98 7.48; H4 0.60 0.81 7.52; H5 1.58 -0.12 6.34; N6 -0.49 -0.01 5.89; C7 -1.79 0.04 6.52; H8 -2.59 0.09 5.77; H9 -1.88 0.93 7.18; H10 -1.96 -0.86 7.15; Al(l) 0.05 0.01 1.25; Al(l) -1.66 -1.79 2.77; Al(l) 2.58 0.01 3.13; Al(l) 1.17 -2.24 2.83; Al(l) 1.17 2.25 2.83; Al(l) -1.66 1.80 2.78"}, "doubts": ["Some of these results are doubtful; see the notes after them."], "notes_on_the_results": {"doubts": ["Ta(N(CH3)2)* moves distant atoms of the slab or the layer by up to 0.53 Å, so its energy may include a change of the face itself.", "In rev-vdW-DF2 2 of 5 starts of Ta(N(CH3)2)* didn't stay as they were. The lowest of those moved an atom of the surface by 1.9 Å, 0.10 eV below the given state, which may be short-lived."]}, "run_times": ["a search for a fragment's layers with the learned potential PET-MAD (114 atoms): 2,377 s on 16 vCPUs (AMD EPYC).", "anneals by molecular dynamics, and relaxations with a learned potential, and not DFT (108 atoms): 143 s on one shared H100.", "relaxations with a learned potential, and not DFT, 2 runs (108 to 118 atoms): 1 to 42 s each on one shared H100.", "rev-vdW-DF2 relaxation of a slab in our DFT code, 7 runs (108 to 118 atoms): 69 to 1,792 s each on 16 vCPUs (AMD EPYC, Intel Xeon).", "rev-vdW-DF2 single point on a slab in our DFT code, with a search for lower electronic states, 4 runs (108 to 118 atoms): 59 to 458 s each on 16 vCPUs (AMD EPYC, Intel Xeon).", "a search for a fragment's poses with the learned potential PET-MAD (118 atoms): 1,317 s on 16 vCPUs (Intel Xeon).", "r²SCAN+rVV10 single point on a slab in our DFT code, with a search for lower electronic states, 2 runs (108 to 118 atoms): 368 to 663 s each on 16 vCPUs (Intel Xeon).", "optB88-vdW single point on a slab in our DFT code, with a search for lower electronic states, 2 runs (108 to 118 atoms): 53 to 75 s each on 16 vCPUs (AMD EPYC).", "RPBE single point on a slab in our DFT code, with a search for lower electronic states, 2 runs (108 to 118 atoms): 61 to 113 s each on 16 vCPUs (Intel Xeon).", "rev-vdW-DF2 force constants of an adsorbate by finite differences in our DFT code, 2 runs (118 atoms): 654 to 1,250 s each on 16 vCPUs (AMD EPYC, Intel Xeon)."]}